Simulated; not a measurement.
{"formula": "CrV3S6", "space_group": "P1", "property": "relaxed structure and formation energy", "method": {"name": "r²SCAN", "program": "dft", "known_error": "On magnetic metals in our tests, it missed measured formation enthalpies by 0.08 eV per atom and volumes by 2% on average. Its competing phases and elements may have used any of our builds. Put on one zero, their energies agreed within 0.13 meV per atom in nine of ten, but about one magnetic run in fifty ended in another state."}, "notes": ["A learned potential took the relaxation's first steps, and DFT finished it. No distortion of lower symmetry was looked for, except any that an order of spins or orbitals brings, so the crystal may be unstable against one.", "The hull is built from a list of measured and predicted phases of these elements, in the same method. Most of those were relaxed by a learned potential and then loosely by DFT, which in a few left the potential's cell as it was.", "In our tests the cohesive energies of 22 transition metals missed by 0.4 eV per atom on average, and a compound carries its elements' errors in proportion.", "A label such as V1 counts that element's sites, in the structure's order.", "The formation energy is relative to antiferromagnetic bcc Cr, bcc V and orthorhombic S₈.", "Without a U, r²SCAN can turn an insulating sulfide or selenide with moments into a metal, as r²SCAN did GaV₄S₈ in our tests, though most such metals had no gap in HSE06 either.", "r²SCAN can give a metal moments that are too large, or that the real one lacks, and can choose the wrong order."], "caution": "Some of these results are doubtful; see the notes after them.", "values": {"formation_energy_eV_per_atom": -1.151, "energy_above_hull_meV_per_atom": 37, "cohesive_energy_eV_per_atom": 4.67, "band_gap_eV": 0.0, "states_at_fermi_level_per_eV_per_atom": 0.2, "unenhanced_sommerfeld_coefficient_mJ_per_K2_per_mol_of_atoms": 0.48, "density_g_per_cm3": 3.83, "volume_Å3_per_atom": 17.22, "magnetic_order": "ferromagnetic", "kind_of_order_is_decided_in_this_method": true, "net_moment_μB_per_formula_unit": 9.0, "dimensions_of_bonding": 3, "is_polar": true, "nearest_neighbours_Å": {"V–S": 2.34, "Cr–S": 2.37}, "neighbours": {"Cr": "6 S at 2.37 to 2.47 Å and 1 V at 3.01 Å [CrS₆ octahedron, angles 83 to 100°]", "V1 and V2": "6 S at 2.34 to 2.47 Å and 1 V at 3.00 Å [VS₆ octahedron, angles 83 to 98°]", "V3": "6 S at 2.36 to 2.45 Å and 1 Cr at 3.01 Å [VS₆ octahedron, angles 83 to 97°]", "S1, S2, S3 and S6": "1 Cr at 2.37 to 2.47 Å and 3 V at 2.37 to 2.47 Å", "S4 and S5": "3 V at 2.34 to 2.44 Å and 1 Cr at 2.40 to 2.46 Å"}, "lowest_mixture_of_other_formulas": [{"formula": "V5S8", "space_group": "C2/m", "share_of_atoms": 0.487, "formation_energy_eV_per_atom": -1.2, "structure_is_from": "the Materials Project"}, {"formula": "V3S4", "space_group": "C2/m", "share_of_atoms": 0.263, "formation_energy_eV_per_atom": -1.304, "structure_is_from": "the Materials Project"}, {"formula": "Cr2S3", "space_group": "R-3", "share_of_atoms": 0.25, "formation_energy_eV_per_atom": -1.044, "structure_is_from": "the Materials Project"}], "energy_above_that_mixture_meV_per_atom": 37}, "structure": {"cell": {"a": 5.98, "b": 5.985, "c": 6.374, "alpha": 63.63, "beta": 63.61, "gamma": 61.96}, "sites": [["Cr", "1a", 0, 0, 0], ["V", "1a", 0.2956, 0.3117, 0.054], ["V", "1a", 0.4959, 0.5116, 0.5052], ["V", "1a", 0.8003, 0.8016, 0.5512], ["S", "1a", 0.0804, 0.7201, 0.7821], ["S", "1a", 0.2097, 0.5952, 0.2791], ["S", "1a", 0.3976, 0.0974, 0.7626], ["S", "1a", 0.5839, 0.9079, 0.2634], ["S", "1a", 0.7085, 0.4049, 0.8017], ["S", "1a", 0.8994, 0.2135, 0.3006]], "relaxed_in": "r²SCAN", "before_relaxation": {"source": "a calculated one from the Alexandria database", "space_group": "R3", "cell": {"a": 5.867, "c": 16.397}, "sites": [["Cr", "3a", 0, 0, 0], ["V", "3a", 0, 0, 0.1697], ["V", "3a", 0, 0, 0.4989], ["V", "3a", 0, 0, 0.6686], ["S", "9b", 0.0003, 0.332, 0.5863], ["S", "9b", 0.0015, 0.6633, 0.4185]]}}, "notes_on_the_results": {"notes": ["The states at the Fermi level are averaged over about 0.1 eV. Its bands overlap so little that this average may be what gives it most of them, so they and the Sommerfeld coefficient are only rough.", "The crystal's relaxation began in space group R3 with 10 atoms in the primitive cell, and didn't keep that symmetry.", "Through its 6 S, Cr shares a face with 1 V, edges with 3 V, and corners with 9 V. Through its 6 S, V1 shares a face with 1 V, edges with 3 Cr, and corners with 9 V (V–S–V 124 to 135°). Through its 6 S, V2 shares a face with 1 V, edges with 3 V, and corners with 6 Cr and 3 V (V–S–V 124 to 126°). Through its 6 S, V3 shares a face with 1 Cr, edges with 3 V, and corners with 3 Cr and 6 V (V–S–V 130 to 135°).", "Another structure of this formula, one built by analogy with a form of CrNb₃S₆, in space group P6_322, lies 21 meV per atom above the crystal.", "Any gap is under 0.05 eV, as the valence and conduction bands touch or nearly do. They are at most 0.01 eV apart."]}, "run_times": {"relaxation_and_ground_state": ["The learned potential PET-OMat, first guess at the structure, which DFT may not use (10 atoms): 14 s on 4 vCPUs (AMD EPYC).", "r²SCAN single point, 2 runs (10 atoms): 20 s (4×4×4 k-mesh, spin-polarised) and 25 s (320 k-points, light settings) on 4 vCPUs (Intel Xeon).", "r²SCAN single point, 44 runs (spin-polarised): from 9 s (10 atoms, 320 k-points, light settings) to 66 s (20 atoms, 160 k-points, light settings) on 16 vCPUs, summing to 20 min.", "r²SCAN relaxation, 6 runs (spin-polarised): from 18 s (10 atoms, 6×6×6 k-mesh, 6 steps) to 1.8 min (20 atoms, 120 k-points, 7 steps) on 16 vCPUs (AMD EPYC), summing to 5.9 min.", "r²SCAN single point with band energies, 5 runs (10 atoms, 576 k-points, spin-polarised): from 41 s (bands at 60 k-points) to 1.7 min (bands at 37 k-points) on 16 vCPUs, summing to 5.5 min.", "Together these used 8.4 vCPU-hours."]}}